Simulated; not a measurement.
{"series": "Adatoms on one layer of pseudomorphic Co on Rh(111)", "what_changes": "the adatom", "about": "These values are gathered from the members' own records, and the series may have further members that aren't given here. A pair of members is compared in the methods that have both. The methods disagree on it if two put it in opposite orders, each by more than any stated margin, and it's otherwise too close to tell if one is within that margin. Signs are counted likewise. A percentage is null where the mean size is within the margin. Agreement between methods doesn't show that they're right.", "quantities": [{"quantity": "barrier for hopping, in the easiest direction, in eV", "methods_and_checks": ["Plane-wave PAW in the DFT code. Sites and paths were searched on a learned potential that was corrected to each member's first method, and were converged in every semilocal one, while any hybrid's values are single points. A barrier for hopping is the highest saddle on the lowest route that was found from the adatom's lowest site to a copy of it, less that site's energy. On flat faces, mostly of metals, r²SCAN+rVV10's barriers have a median error of 26% against 87 measurements, which misses our mark of 20%. No strained, capped, alloyed or partly covered metal was among them."], "members": [{"member": "Co", "note": "Its own record lists a doubt.", "PBEsol": 0.117, "r²SCAN+rVV10": 0.14, "RPBE": 0.097}, {"member": "Cu", "note": "Its own record lists a doubt, and the adatom is only metastable on the surface.", "PBEsol": 0.1, "r²SCAN+rVV10": 0.019, "RPBE": 0.073}, {"member": "Mo", "note": "Its own record lists a doubt, and the adatom is only metastable on the surface. A rearranged structure has an adsorption energy of -6.54 eV in PBEsol.", "PBEsol": 0.641, "r²SCAN+rVV10": 0.779, "RPBE": 0.543}, {"member": "Ru", "note": "Its own record lists a doubt.", "PBEsol": 0.497, "r²SCAN+rVV10": 0.156, "RPBE": 0.048}, {"member": "Rh", "note": "Its own record lists a doubt.", "PBEsol": 0.267, "r²SCAN+rVV10": 0.176, "RPBE": 0.029}], "agreement": {"margin": 0.02, "all methods": {"on_each_member's_sign": {"agree": 4, "disagree": 0, "too_close_to_tell": 1}, "on_each_pair's_order": {"agree": 4, "disagree": 4, "too_close_to_tell": 2}}, "r²SCAN+rVV10 against PBEsol": {"on_each_member's_sign": {"agree": 4, "disagree": 0, "too_close_to_tell": 1}, "on_each_pair's_order": {"agree": 7, "disagree": 0, "too_close_to_tell": 3}, "mean_difference": -0.0704, "mean_absolute_difference_as_percent_of_the_mean_size": 41.6, "mean_absolute_difference_in_changes_between_members_as_percent_of_their_mean_size": 73.3}, "RPBE against PBEsol": {"on_each_member's_sign": {"agree": 5, "disagree": 0}, "on_each_pair's_order": {"agree": 4, "disagree": 4, "too_close_to_tell": 2}, "mean_difference": -0.166, "mean_absolute_difference_as_percent_of_the_mean_size": 51.3, "mean_absolute_difference_in_changes_between_members_as_percent_of_their_mean_size": 73.1}}}, {"quantity": "barrier for exchange with a surface atom, in eV", "methods_and_checks": ["Plane-wave PAW in the DFT code. Sites and paths were searched on a learned potential that was corrected to each member's first method, and were converged in every semilocal one, while any hybrid's values are single points. In an exchange the adatom takes a surface atom's place, and that atom becomes the adatom. On flat faces, mostly of metals, r²SCAN+rVV10's barriers have a median error of 26% against 87 measurements, which misses our mark of 20%. No strained, capped, alloyed or partly covered metal was among them."], "members": [{"member": "Co", "note": "Its own record lists a doubt.", "PBEsol": 0.452, "RPBE": 0.591}, {"member": "Cu", "note": "Its own record lists a doubt, and the adatom is only metastable on the surface.", "PBEsol": 0.562, "r²SCAN+rVV10": 0.603, "RPBE": 0.756}, {"member": "Mo", "note": "Its own record lists a doubt, and the adatom is only metastable on the surface. A rearranged structure has an adsorption energy of -6.54 eV in PBEsol.", "PBEsol": 0.496, "r²SCAN+rVV10": 0.488, "RPBE": 0.497}, {"member": "Rh", "note": "Its own record lists a doubt.", "PBEsol": 0.618, "RPBE": 0.697}], "agreement": {"margin": 0.02, "all methods": {"on_each_member's_sign": {"agree": 4, "disagree": 0}, "on_each_pair's_order": {"agree": 4, "disagree": 2}}, "RPBE against PBEsol": {"on_each_member's_sign": {"agree": 4, "disagree": 0}, "on_each_pair's_order": {"agree": 4, "disagree": 2}, "mean_difference": 0.103, "mean_absolute_difference_as_percent_of_the_mean_size": 19.4, "mean_absolute_difference_in_changes_between_members_as_percent_of_their_mean_size": 113.3}, "r²SCAN+rVV10 against PBEsol": {"on_each_member's_sign": {"agree": 2, "disagree": 0}, "on_each_pair's_order": {"agree": 1, "disagree": 0}, "mean_difference": 0.0165, "mean_absolute_difference_as_percent_of_the_mean_size": 4.6, "mean_absolute_difference_in_changes_between_members_as_percent_of_their_mean_size": 74.2}}}, {"quantity": "adsorption energy, in eV", "methods_and_checks": ["Plane-wave PAW in the DFT code. Sites and paths were searched on a learned potential that was corrected to each member's first method, and were converged in every semilocal one, while any hybrid's values are single points. An adsorption energy is from the clean slab and the free atom, and is negative where the atom binds. Against 26 measured adsorption energies of metal atoms, nearly all on metals, r²SCAN+rVV10's median error is 26% (0.53 eV; always guessing the measured median gives 15%), and it binds too strongly in 21. That misses our mark of 10%."], "members": [{"member": "Co", "note": "Its own record lists a doubt.", "PBEsol": -5.039, "r²SCAN+rVV10": -4.16, "RPBE": -3.725}, {"member": "Cu", "note": "Its own record lists a doubt, and the adatom is only metastable on the surface.", "PBEsol": -3.574, "r²SCAN+rVV10": -3.444, "RPBE": -2.684}, {"member": "Mo", "note": "Its own record lists a doubt, and the adatom is only metastable on the surface. A rearranged structure has an adsorption energy of -6.54 eV in PBEsol.", "PBEsol": -6.153, "r²SCAN+rVV10": -4.298, "RPBE": -4.311}, {"member": "Ru", "note": "Its own record lists a doubt.", "PBEsol": -6.458, "r²SCAN+rVV10": -5.29, "RPBE": -4.566}, {"member": "Rh", "note": "Its own record lists a doubt.", "PBEsol": -6.013, "r²SCAN+rVV10": -5.232, "RPBE": -4.418}], "agreement": {"margin": 0.02, "all methods": {"on_each_member's_sign": {"agree": 5, "disagree": 0}, "on_each_pair's_order": {"agree": 9, "disagree": 1}}, "r²SCAN+rVV10 against PBEsol": {"on_each_member's_sign": {"agree": 5, "disagree": 0}, "on_each_pair's_order": {"agree": 9, "disagree": 1}, "mean_difference": 0.963, "mean_absolute_difference_as_percent_of_the_mean_size": 17.7, "mean_absolute_difference_in_changes_between_members_as_percent_of_their_mean_size": 55.8}, "RPBE against PBEsol": {"on_each_member's_sign": {"agree": 5, "disagree": 0}, "on_each_pair's_order": {"agree": 9, "disagree": 1}, "mean_difference": 1.51, "mean_absolute_difference_as_percent_of_the_mean_size": 27.7, "mean_absolute_difference_in_changes_between_members_as_percent_of_their_mean_size": 36.8}}}]}